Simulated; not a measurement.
{"formula": "Sr2AgPuO6", "space_group": "C2/m", "property": "band gap", "method": {"name": "HSE06, without phonons or spin–orbit coupling", "program": "dft", "known_error": "We have no test on such magnets, and in our tests on four magnetic dioxides of actinides HSE06 missed the measured gap by 0.3 eV on average."}, "notes": ["Whether the gap is direct is judged in the zone of the magnetic cell, which is twice as large as the crystal's primitive cell and folds its bands.", "Spin–orbit coupling, which is left out, splits a partly filled f shell, and may change this gap markedly.", "The remaining notes are on the crystal's structure and ground state.", "A partly filled 5f shell has several states in r²SCAN, and a calculation can end in one that is up to 0.1 eV per atom above the lowest, with another gap and another ranking of the magnetic orders.", "r²SCAN puts the filled 5f levels of plutonium too high and the empty ones too low, so the real gap may be much wider than r²SCAN's, as it was by 1.5 to 2 eV in our tests of three dioxides.", "r²SCAN can choose the wrong magnetic order, or give one to a crystal that really has none."], "caution": "The crystal's structure or ground state is in some doubt; see the notes after the results.", "values": {"band_gap_eV": 2.1, "gap_type": "direct", "least_direct_gap_eV": 2.1, "band_gap_with_spin_orbit_eV": null}, "structure": {"cell": {"a": 10.368, "b": 5.836, "c": 6.003, "beta": 124.11}, "sites": [["Ag", "2a", 0, 0, 0], ["Sr", "4i", 0.2504, 0, 0.731], ["Pu", "2d", 0, 0.5, 0.5], ["O", "4i", 0.2831, 0, 0.1731], ["O", "8j", 0.0643, 0.2609, 0.338]], "relaxed_in": "r²SCAN", "starting_structure": "a calculated one from the Alexandria database"}, "ground_state": {"method": "r²SCAN", "program": "dft", "energy_above_hull_meV_per_atom": 26, "band_gap_eV": 1.06, "band_gap_with_spin_orbit_eV": 0.77, "magnetic_order": "antiferromagnetic"}, "notes_on_the_results": {"notes": ["HSE06 with spin–orbit coupling isn't set up here for magnets. The change that the coupling makes in r²SCAN would leave a gap of 1.81 eV, but what it does to this partly filled shell there needn't hold in HSE06.", "The remaining notes are on the crystal's structure and ground state.", "The ground state's moments on plutonium are the spins alone, without the orbital moments that spin–orbit coupling brings. The real moments on plutonium, and their order, may be quite different, or they may vanish."]}, "run_times": {"this_property": ["HSE06 single point with band energies, 2 runs (20 atoms, 24 k-points, bands at 5 k-points, spin-polarised): 5.9 to 8.7 min each on 16 vCPUs.", "PBEsol+U single point, 2 runs (20 atoms, 8 k-points, spin-polarised): 27 to 30 s each on 4 vCPUs (Intel Xeon).", "PBEsol+U search for the lowest filling of the orbitals (20 atoms, 8 k-points, spin-polarised, light settings): 88 s on 4 vCPUs (Intel Xeon).", "Together these used 4.1 vCPU-hours."]}}